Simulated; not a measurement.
{"formula": "C11H9BrN4S", "space_group": "Pc", "property": "refractive index and optical absorption", "method": {"name": "r²SCAN+rVV10 by independent particles, moved to HSE06's gap, without excitons, local fields, phonons or spin–orbit coupling", "program": "dft", "known_error": "In our tests on three crystals of molecules or rare-gas atoms the refractive index was 6 to 9% too high, partly because their relaxed cells are denser than the measured ones."}, "notes": ["Local fields, which are strong in a molecule or a molecular ion, would lower the index most along its bonds, and can halve the birefringence.", "The onsets rest on HSE06's gap, which is too narrow in such crystals, and leave out excitons, which lower a real edge and so take back much of that error, or reverse it. In our two tests, that gap lay 0.3 and 0.4 eV above the measured edge of absorption.", "Coordinates of k are in the reciprocal axes of the conventional cell.", "The remaining notes are on the crystal's structure and ground state.", "In a crystal of molecules, the gap in r²SCAN+rVV10 was typically 35 to 45% narrower than by G₀W₀ in our tests."], "values": {"refractive_index_at_long_wavelengths": 1.88, "electronic_permittivity": 3.54, "refractive_index_at_589_nm": 1.96, "refractive_index_at_589_nm_by_polarisation": {"at 24° from a": 1.62, "along b": 1.96, "at 33° from c": 2.24}, "birefringence_at_long_wavelengths": 0.522, "birefringence_at_589_nm": 0.624, "abbe_number": 14, "onset_of_direct_absorption_at_1_per_μm_eV": 3.37, "onset_above_band_gap_eV": 0.03, "onset_of_direct_absorption_at_10_per_μm_eV": 3.87, "direct_absorption_at_589_nm_per_μm": 0, "efficiency_of_an_ideal_solar_cell_0.5_μm_thick_by_direct_absorption_percent": 1.6}, "structure": {"cell": {"a": 3.936, "b": 13.285, "c": 10.775, "beta": 98.58}, "sites": [["C", "2a", 0, 0.0741, 0], ["C", "2a", 0.0654, 0.365, 0.5129], ["C", "2a", 0.1418, 0.401, 0.635], ["C", "2a", 0.1658, 0.2174, 0.089], ["C", "2a", 0.164, 0.2698, 0.4801], ["C", "2a", 0.203, 0.3267, 0.1098], ["C", "2a", 0.3272, 0.341, 0.7255], ["C", "2a", 0.3504, 0.21, 0.5723], ["C", "2a", 0.439, 0.2449, 0.6955], ["C", "2a", 0.6561, 0.1853, 0.7916], ["C", "2a", 0.7661, 0.0812, 0.7613], ["H", "2a", -0.0491, 0.3618, 0.1061], ["H", "2a", 0.0563, 0.4748, 0.6593], ["H", "2a", 0.1002, 0.2412, 0.3853], ["H", "2a", 0.3542, 0.34, 0.2014], ["H", "2a", 0.329, 0.3623, 0.0373], ["H", "2a", 0.3866, 0.368, 0.8209], ["H", "2a", 0.4257, 0.1358, 0.5452], ["H", "2a", 0.5871, 0.0462, 0.6868], ["H", "2a", 1.0195, 0.0826, 0.7315], ["N", "2a", 0.2009, 0.0539, 0.1051], ["N", "2a", 0.3077, 0.1451, 0.1611], ["N", "2a", 0.7619, 0.2306, 0.8967], ["N", "2a", 0.9704, 0.1765, 0.9848], ["S", "2a", 0.7763, 0.0061, 0.3916], ["Br", "2a", 0.8222, 0.4513, 0.39]], "relaxed_in": "r²SCAN+rVV10", "starting_structure": "a measured one from the Crystallography Open Database"}, "ground_state": {"method": "r²SCAN+rVV10", "program": "dft", "energy_above_hull_meV_per_atom": 324, "magnetic_order": "none"}, "notes_on_the_results": {"notes": ["Every transition is moved up by 0.87 eV, which makes the least direct gap 3.37 eV, as in HSE06. The band gap in HSE06 is 3.34 eV, and without phonons nothing is absorbed between the two.", "The transition across r²SCAN+rVV10's least direct gap, at the zone-boundary point k = (0, 0.5, 0), is weak: its Kane energy 2|p|²/m is 0.08 eV, as a mean over polarisations. The first transition at that point whose mean Kane energy is 1 eV or more lies 0.76 eV higher.", "Some polarisation reaches 1 per μm at 3.37 eV, and at 3.46 eV all of them do, a spread of 0.08 eV. The first polarisation lies along b and the last at 19° from a, 90° apart.", "Up to 10 eV, the mean ε₂, smoothed by 0.1 eV, has 5 peaks, of which the lowest in energy and the most prominent are 0.63 at 3.5 eV, 5.5 at 4.1 eV, 2.1 at 5.4 eV and 2.9 at 6.5 eV."]}, "run_times": {"this_property": ["HSE06 single point with band energies (52 atoms, 20 k-points, bands at 8 k-points): 54 s on 32 vCPUs (Intel Xeon).", "r²SCAN+rVV10 single point with independent-particle optics (52 atoms, 48 k-points, 217 bands, k·p interpolation between the k-points): 39 s on 16 vCPUs (AMD EPYC).", "r²SCAN+rVV10 single point with independent-particle optics (52 atoms, 48 k-points, 1 k-point for the optics, 75 empty bands): 47 s on 16 vCPUs (AMD EPYC).", "Together these used 52 vCPU-minutes."]}}